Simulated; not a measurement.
{"step": "SiHCl3* → SiHCl2* + Cl*", "covered_by": "Br*, 10 in the cell, or 6.5 a nm²", "face": "NbSi₂(10-12)", "about": "Part of a network of reactions for the thermal atomic layer deposition of NbSi2 on itself. The slab was cut from the crystal at rev-vdW-DF2's lattice (a = 4.810, c = 6.607 Å), and is 7.6 Å thick, with its lowest 52% of atoms held and Si outermost. In rev-vdW-DF2 it had the lowest surface energy, by only 1 to 3%, of 24 endings of 6 low-index faces that aren't polar, each in its smallest cell, at chemical potentials midway between those of the film's equilibria with its two neighbouring solids. In rev-vdW-DF2's tests of this slab with Cl, CO and an adatom, a finer k-mesh than the energies' moved an energy of adsorption by up to 0.006 eV (0.5%), a wider cell (where the site was the same) by 0.01 eV (1.0%), and more held layers by 0.03 eV (2.5%), where the percentages are of those energies' mean size.", "method": "Plane-wave PAW DFT in our DFT code. rev-vdW-DF2 made the structures and vibrations, from starts that learned potentials proposed, and r²SCAN+rVV10, optB88-vdW and RPBE are single points on those structures. optB88-vdW is close kin to rev-vdW-DF2, so their agreement shows little. RPBE has no dispersion, so it binds large fragments too weakly, to the slab and to each other. A star marks what is adsorbed. Energies are electronic, with no zero-point energy unless they say so. PET-MAD ran with D3 dispersion. The slab is Nb27Si60, with its lowest 45 atoms held, in a cell of 1.53 nm² by 27.5 Å, with a dipole correction. Its k-mesh is 2×2 shifted for structures and 3×3 shifted for energies, which are extrapolated from a Gaussian smearing of 0.2 eV. Each energy had a search for lower electronic states. rev-vdW-DF2's also tested for a magnet, and the other methods have spin only where it found one. In a bond or a structure the slab's atoms are marked (s) and the layer's (l), and z is from the slab's highest atom under the layer alone. Atoms count as bonded within 1.22 times the sum of their covalent radii plus 0.1 Å, and hollows of different stacking aren't told apart. Wavenumbers are with the slab held still, so by the reduced mass the stretch of a bond to one of its atoms is too low, by up to about half where that atom is much the lighter. The layer is held still too, so the stretch of a heavy atom's bond to one of its light atoms can be several times too low. The layer's copies are spectators, and whatever the equation names is added to them. Every structure has that same count, which stay whole on the slab but are arranged anew, and its energy is taken against the layer alone, as its own search arranged it, which needn't be the lowest way. What is added can squeeze the spectators into the rest of a small cell, which can cost more than on a wide face at this coverage. Only a metal atom that is added, bare or in a complex, may bond to spectators, and not if one of its ligands is their like. Any other bond to one counts as another species, and so as another step. Whether such a layer would form, or last at a process's temperature, isn't tested here. Each reactant and product is at its lowest found, in a cell of its own with the whole layer. But SiHCl3* was sought by landing the free molecule, so a lower form may lie behind a barrier. A path may pass through such a form, and the values still count from the given one.", "the_layer_alone_in_rev-vdW-DF2": {"copies_by_their_bonds": {"Br to 1 Nb and 1 Si": 6, "Br to 1 Si": 3, "Br to 1 Nb and 2 Si": 1}, "it_rebuilds_the_face": "It moves atoms of the slab by up to about 1.2 Å."}, "search": "The learned potential PET-MAD began 18 scans and 40 guesses with the bonds half made, tried tops in 80 further arrangements of the spectators, and refined the lowest. DFT tried 3 of its lowest paths, and a lower one may exist. Moves between sites, of the spectators too, are taken to be faster than the step.", "known_errors": ["Against 15 barriers of small molecules on Ru, Rh, Ir and NiAl, derived from measurements (three are those of functionals that match molecular beams, one of them RPBE), the mean absolute error was 0.41 eV (46% of the mean size) in rev-vdW-DF2, 0.50 (55%) in r²SCAN+rVV10, 0.35 (39%) in optB88-vdW and 0.16 (18%) in RPBE. On average rev-vdW-DF2 put the 7 from the gas 0.56 eV (77%) too low, the 5 splittings on the surface 0.29 eV (31%) too low and the 3 recombinations 0.28 eV (22%) too high. In rev-vdW-DF2, 29 differences between them of over 0.2 eV (0.87 on average) were 58% off, and 86% had the right sign. So rev-vdW-DF2 missed our pass mark (0.2 eV and 25%, with differences under 50% off and 85% right in sign). RPBE met it. Trends between faces are barely tested. No measured case had a halogen, a precursor or a large ligand, or was on Mo or a silicide.", "That check is of clean faces. Among spectators only two values were checked, water's binding among O on Ru and CO's barrier to burning among O on Rh (with 0.44 of a layer, against the measured 0.5), and the mean absolute error was 0.18 eV (20% of the mean size) in rev-vdW-DF2, 0.33 (37%) in r²SCAN+rVV10, 0.18 (21%) in optB88-vdW and 0.27 (30%) in RPBE. These are too few for a pass.", "A lower arrangement may exist. A fragment that is no step's reactant has seldom had such a start.", "Of 161 random states and tops on covered faces, a search twice as long from another seed found one lower by over 0.1 eV for 29 (18%), by 1.12 eV at most, and only a higher one for 25. It found one for 1 of the 2 that had none.", "In 14 random cases with no spin in the narrower cells, VASP's r²SCAN+rVV10 gave the saddles' heights over their two ends within 0.008 eV of this program's on average (1.0% of their mean size), and 0.04 eV at worst."], "outcome": "The top is a saddle that was converged on DFT's forces, with a negative curvature along its mode. DFT relaxations from its two sides gave the structures before and after it. Those could stop at 0.05 eV/Å, so either may be a shelf and no true minimum.", "top_above_the_reactants_eV": {"covered": {"rev-vdW-DF2": 2.79, "r²SCAN+rVV10": 3.01, "optB88-vdW": 2.78, "RPBE": 3.69, "range": "0.91 eV, 30% of their mean size (0.23 eV without RPBE)"}}, "top_above_the_free_molecule_eV": {"covered": {"r²SCAN+rVV10": 2.64, "optB88-vdW": 2.32, "RPBE": 3.92, "signs": "agree"}}, "top_above_the_products_eV": {"covered": {"r²SCAN+rVV10": 2.13, "optB88-vdW": 2.08, "RPBE": 1.87}}, "reaction_energy_eV": {"covered": {"rev-vdW-DF2": 0.69, "r²SCAN+rVV10": 0.88, "optB88-vdW": 0.7, "RPBE": 1.82, "range": "1.13 eV, 111% of their mean size (0.19 eV without RPBE)", "signs": "agree"}, "clean": {"rev-vdW-DF2": -1.12, "r²SCAN+rVV10": -1.18, "optB88-vdW": -0.98, "RPBE": -0.65}}, "rates": {"about": "By transition-state theory, at kT/h over the highest in free energy of the top and the two sides, with no tunnelling, diffusion or count of equivalent paths. Where two fragments meet, a constant is per site, and is to be multiplied by both coverages. The adsorbate's atoms vibrate harmonically on a rigid slab, with imaginary modes and those under 50 cm⁻¹ raised to that, which understates the entropy of what is loosely bound. They leave out the layer's own vibrations and the entropy of its arrangements.", "°C": [200, 300, 400], "forward": {"rev-vdW-DF2_zero_point_change_to_the_top_eV": -0.04, "rev-vdW-DF2_prefactor_over_the_top_at_300_°C_per_s": "3.1e+11", "log10_rate_constant_per_s": {"rev-vdW-DF2": [-17.9, -12.7, -9.1], "r²SCAN+rVV10": [-20.3, -14.7, -10.8], "optB88-vdW": [-17.8, -12.6, -9.0], "RPBE": [-27.5, -20.7, -15.9], "range_without_RPBE": [2.5, 1.8]}}, "backward": {"rev-vdW-DF2_zero_point_change_to_the_top_eV": -0.02, "rev-vdW-DF2_prefactor_over_the_top_at_300_°C_per_s": "5.1e+12", "log10_rate_constant_per_s": {"rev-vdW-DF2": [-9.5, -5.6, -2.9], "r²SCAN+rVV10": [-9.8, -5.9, -3.1], "optB88-vdW": [-9.3, -5.4, -2.7], "RPBE": [-7.1, -3.6, -1.2], "range": [2.7, 2.3, 1.9], "range_without_RPBE": [0.5, 0.5, 0.4]}}, "from_the_gas": {"about": "Of an ideal gas that is trapped at every collision, and then either leaves or takes this step, on 15 sites a nm². It assumes a free way to where the path begins, which may be a ready hole in the layer, so the real chance may be orders of magnitude lower.", "collisions_per_site_and_s_at_10_Pa": [6900.0, 6300.0, 5800.0], "log10_chance_per_collision_if_the_way_in_is_free": {"rev-vdW-DF2": [-30.9, -26.1, -22.8], "r²SCAN+rVV10": [-32.9, -27.8, -24.2], "optB88-vdW": [-29.5, -25.0, -21.8], "RPBE": [-46.4, -39.0, -33.7], "range": [16.9, 14.0, 11.9], "range_without_RPBE": [3.4, 2.8, 2.4]}}}, "in_rev-vdW-DF2": {"apart": {"SiHCl3*": "it lies clear of the slab", "Cl*": "Cl to 1 Si", "SiHCl2*": "Cl to 1 Nb; Si to 1 Si"}, "along_the_path": {"before": {"eV_against_the_top_on_the_structures_mesh": -1.9, "parting_Si2–Cl4_Å": 2.05, "bonded": "no bond to the slab"}, "top": {"eV_against_the_top_on_the_structures_mesh": 0.0, "parting_Si2–Cl4_Å": 2.38, "bonded": "Si to 1 Si; Cl to 1 Nb"}, "after": {"eV_against_the_top_on_the_structures_mesh": -0.9, "parting_Si2–Cl4_Å": 3.39, "bonded": "Si to 1 Si; Cl to 1 Nb and 1 Si"}}, "at_the_top": {"bonds_to_the_slab_Å": {"Si2–Si(s)": [2.67], "Cl4–Nb(s)": [2.87]}, "own_bonds_Å": {"Cl1–Si2": 2.06, "Si2–H3": 1.49, "Si2–Cl4": 2.38, "Si2–Cl5": 2.09}, "bader_charge_e": -0.28, "bader_charges_e": {"Cl1": -0.71, "Si2": 2.35, "H3": -0.58, "Cl4": -0.62, "Cl5": -0.72}, "work_function_eV": {"the_layer_alone": 4.99, "with_it": 5.36}, "wavenumbers_cm-1": "168i 38 60 74 119 140 172 190 208 213 435 525 606 773 2115", "to_the_nearest_spectators_Å": ["H3–Br(l) 2.78", "H3–Br(l) 3.07", "Cl4–Br(l) 3.14"], "structure_Å": "Cl1 0.00 0.00 3.46; Si2 -0.17 -1.65 2.24; H3 -1.61 -2.00 2.09; Cl4 1.85 -1.91 1.02; Cl5 0.44 -3.22 3.49; Si(s) -0.43 -0.78 -0.27; Nb(s) 1.59 -1.82 -1.84; Br(l) -2.70 -4.56 1.95; Br(l) -4.53 -1.29 1.51; Br(l) 1.91 1.22 1.24"}}, "notes": ["The clean face's top is no saddle.", "The two faces' tops are bound in unlike ways, so their difference includes a change of path.", "In RPBE the reactant lies above the free molecule at this structure, so barriers and rates from that state mean little there."], "doubts": ["Some of these results are doubtful; see the notes after them."], "notes_on_the_results": {"doubts": ["In rev-vdW-DF2 3 of 5 starts of SiHCl3* on the clean face didn't stay as they were. The lowest of those became SiCl3* + H*, 0.62 eV below the given state, which may be short-lived.", "Cl*, with the layer, moves an atom of the slab by about 1.2 Å, so it doesn't simply lie on the face as that was cut.", "SiHCl2*, with the layer, moves an atom of the slab by about 1.23 Å, so it doesn't simply lie on the face as that was cut.", "The top, with the layer, moves an atom of the slab by about 1.36 Å, so it doesn't simply lie on the face as that was cut."]}, "run_times": ["a search for a fragment's layers with the learned potential PET-MAD (109 atoms): 3,248 s on 16 vCPUs (AMD EPYC).", "anneals by molecular dynamics, and relaxations with a learned potential, and not DFT (97 atoms): 101 s on one shared H100.", "relaxations with a learned potential, and not DFT (97 atoms): 2 s on one shared H100.", "rev-vdW-DF2 relaxation of a slab in our DFT code, 5 runs (97 atoms): 84 to 143 s each on 16 vCPUs (AMD EPYC).", "rev-vdW-DF2 single point on a slab in our DFT code, with a search for lower electronic states, 4 runs (97 to 102 atoms): 22 to 611 s each on 16 vCPUs (AMD EPYC, Intel Xeon).", "a search for a fragment's poses with the learned potential PET-MAD (92 atoms): 611 s on 16 vCPUs (AMD EPYC).", "a search for a step's saddles with the learned potential PET-MAD, 2 runs (92 to 102 atoms): 2,884 to 3,507 s each on 16 vCPUs (AMD EPYC, Intel Xeon).", "a search for a fragment's poses among spectators with the learned potential PET-MAD (102 atoms): 751 s on 16 vCPUs (Intel Xeon).", "rev-vdW-DF2 search for a saddle and its ends in our DFT code, with the learned potential PET-MAD choosing the steps (102 atoms): 4,653 s on 16 vCPUs (Intel Xeon).", "r²SCAN+rVV10 single point on a slab in our DFT code, with a search for lower electronic states, 2 runs (97 to 102 atoms): 145 to 157 s each on 16 vCPUs (AMD EPYC).", "optB88-vdW single point on a slab in our DFT code, with a search for lower electronic states, 2 runs (97 to 102 atoms): 45 to 227 s each on 16 vCPUs (AMD EPYC, Intel Xeon).", "RPBE single point on a slab in our DFT code, with a search for lower electronic states, 2 runs (97 to 102 atoms): 41 to 45 s each on 16 vCPUs (AMD EPYC).", "rev-vdW-DF2 force constants of an adsorbate by finite differences in our DFT code (102 atoms): 554 s on 16 vCPUs (AMD EPYC)."]}